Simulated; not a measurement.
{"formula": "Y4Zr3O12", "space_group": "P-1", "property": "point defect", "of": {"defect": "Mg on Y's site", "site": ["Y", "2i", 0.3027, 0.1345, 0.6097]}, "method": {"name": "DD-RSH-CAM supercell at one k-point, with the atoms held where r²SCAN left them after a search in PBEsol, and corrected for its size", "program": "VASP 6.6.1, with our DFT code for the band gap and the permittivities, and pydefect 0.10.1 for the correction", "known_error": "Four deep acceptors' levels were 0.4 to 1.2 eV deeper than measured."}, "notes": ["This Mg has no valence electron left to give once the defect's charge is −1, so at +1 the further holes are on the host's atoms. Only the nearest neighbours are listed, so longer bonds may be left out.", "The remaining notes are on the crystal's structure and ground state.", "The gap in r²SCAN is typically 20 to 30% too narrow, by our tests."], "caution": "Some of these results are doubtful; see the notes after them.", "values": {"host_band_gap_eV": 7.16, "stable_charges": [2, 1, -1], "transition_levels": [{"charges": "+2/+1", "above_valence_band_eV": 1.54, "below_conduction_band_eV": 5.61}, {"charges": "+1/-1", "above_valence_band_eV": 1.98, "below_conduction_band_eV": 5.18}]}, "structure": {"cell": {"a": 6.318, "b": 6.37, "c": 6.552, "alpha": 99.88, "beta": 98.48, "gamma": 99.61}, "sites": [["Y", "2i", 0.3027, 0.1345, 0.6097], ["Y", "2i", 0.3871, 0.6996, 0.8659], ["Zr", "1a", 0, 0, 0], ["Zr", "2i", 0.1518, 0.6025, 0.3301], ["O", "2i", 0.0224, 0.6788, 0.8823], ["O", "2i", 0.0787, 0.9126, 0.3046], ["O", "2i", 0.1716, 0.4303, 0.5746], ["O", "2i", 0.3138, 0.0662, 0.9406], ["O", "2i", 0.4114, 0.8115, 0.5657], ["O", "2i", 0.4137, 0.5837, 0.1795]], "relaxed_in": "r²SCAN", "starting_structure": "a calculated one from the Materials Project"}, "ground_state": {"method": "r²SCAN", "program": "our DFT code", "energy_above_hull_meV_per_atom": 0, "magnetic_order": "none"}, "notes_on_the_results": {"notes": ["Charges from +3 to −1 were calculated, in a supercell of 76 atoms whose images lie 9.7 Å apart. There, at one mean-value k-point, away from Γ, VASP relaxed 19 defect structures with PBEsol, and then, with r²SCAN, the best at each charge that the defect held. A relaxation stops, often at its first step in the second functional, once it is predicted to gain under 4 meV more in the first or 8 meV in the second, and that gain is counted. One that runs out of steps may have up to 50 meV left. The size correction (after Kumagai and Oba) uses a static permittivity of 17 to 22 by axis. Of two sites it is on the one that is lowest at a charge of −1, by 0.12 eV in PBEsol. Its other charges were started only there, and on another site its levels may differ.", "VASP then ran DD-RSH-CAM on five of the defect's structures and on the perfect cell, with the atoms held. Those are the states that were stable in r²SCAN or might become so, and the hybrid hasn't tested any other charge. The valence-band top is the perfect cell's highest level, moved by r²SCAN's step from its k-point to the true top, and the gap of 7.2 eV is DD-RSH-CAM's by our DFT code. DD-RSH-CAM's share of exact exchange falls from 100% at short range to 24% at long range, which is the inverse of the crystal's electronic permittivity, and is half way between at 0.3 Å. Where a band edge is made of d levels whose shell isn't full, DD-RSH-CAM's gap can be far too wide: by 1 to 3 eV in the monoxides from MnO to NiO (Liu et al., 2020, J. Phys.: Condens. Matter 32, 015502). In our tests it is 0.7 eV too wide in TiO₂, whose shell is empty, and in LiCoO₂, whose cobalt has no moment, it is 6.5 eV where HSE06 gives 4.2.", "As the Fermi level rises through the gap, the defect's charge goes from +2 to +1, then −1. (+2/+1) lies 1.54 eV above the valence-band top and 5.61 eV below the conduction-band bottom. (+1/−1) lies 1.98 eV above the valence-band top and 5.18 eV below the conduction-band bottom. It takes more than one electron at once (negative U), and there the charge 0 lies 0.26 eV higher.", "Counting from the valence-band top, the study from r²SCAN's energies, in HSE06's gap of 5.8 eV, has (+2/0) at 0.88 eV; (0/−1) at 1.09 eV. That puts (+2/0) 4.95 eV and (0/−1) 4.73 eV below HSE06's conduction-band bottom. That study's energy at a charge of 0 isn't plain r²SCAN's, whose self-interaction tends to spread a carrier. The trapped hole's energy is taken from its orbital, as calculated in the same structure without that carrier.", "At a charge of −1, it has 6 O at 2.11 to 2.40 Å, where Y had 7 O at 2.21 to 2.54 Å (of which 1 O is now 2.93 Å away). At a charge of +1, it has 5 O at 1.94 to 2.27 Å, where Y had 7 O at 2.21 to 2.54 Å (of which 2 O are now 2.63 to 2.80 Å away), and lies 0.4 Å off the site, and one O atom has moved 1.3 Å off its site, and two O have formed a bond of 1.52 Å. At a charge of +2, with one unpaired electron and 83% of the atoms' spin on two O, it has 5 O at 1.96 to 2.24 Å, where Y had 7 O at 2.21 to 2.54 Å (of which 2 O are now 2.82 Å away), and lies 0.5 Å off the site, and one O atom has moved 1.6 Å off its site, and two O have formed a bond of 1.44 Å.", "At a charge of +2, DD-RSH-CAM leaves a force of 2.5 eV/Å, net of any in the perfect cell, on an atom, so that state might gain up to some tenths of an eV by relaxing. With self-interaction taken out, the study in r²SCAN traps a hole 1.09 eV from the valence-band top, at a charge of 0. Methods can differ by half an eV or more on such a carrier, even on one structure."]}, "run_times": {"this_property": ["Our DFT code, r²SCAN DFPT permittivity and Born charges with their ground state (19 atoms, 48 k-points, further k-points of its own for the field's response): 25 s on 4 vCPUs (AMD EPYC 9R45).", "Our DFT code, RPA@r²SCAN dielectric matrix at one q-point with its ground state (19 atoms, 2 k-points, 1,051 empty bands, 150 eV screening cutoff): 25 s on 16 vCPUs (AMD EPYC).", "Our DFT code, DD-RSH-CAM single point (19 atoms, 3×3×3 k-mesh): 71 s on 16 vCPUs (Intel Xeon 6975P-C).", "Our DFT code, DD-RSH-CAM's screened stand-in single point with band energies (19 atoms, 3×3×3 k-mesh, bands at 8 k-points): 2.6 min on 16 vCPUs (Intel Xeon).", "Our DFT code, r²SCAN single point (19 atoms, 48 k-points): 14 s on 4 vCPUs (Intel Xeon).", "Our DFT code, HSE06 single point with band energies (19 atoms, 3×3×3 k-mesh, bands at 8 k-points): 1.9 min on 16 vCPUs (Intel Xeon).", "Our DFT code, r²SCAN single point with band energies (19 atoms, 100 k-points, bands at 4 k-points): 33 s on 4 vCPUs (Intel Xeon Platinum 8488C).", "Our DFT code, r²SCAN DFPT Γ-point phonons, permittivity and Born charges with their ground state (19 atoms, 48 k-points, further k-points of its own for the field's response): 32 s on 16 vCPUs (AMD EPYC).", "pydefect, finite-size charge corrections, 33 runs: 2 to 3 s each on 4 vCPUs (AMD EPYC), summing to 81 s.", "Its runs, timed or not, include those on the perfect crystal, and the semilocal search for the defect's structures."]}}